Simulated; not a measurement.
{"formula": "AgTeSe3", "space_group": "C2/m", "property": "Bader charges", "method": {"name": "r²SCAN+rVV10, with Bader's analysis of the density", "program": "our DFT code", "known_error": "In our tests on over 100 crystals, our DFT code's and VASP's mean charges of an element differed by 0.01 e in the median, and by about 0.3 e at most, in perchlorates, where our DFT code's match a calculation with all the electrons."}, "notes": ["Sites are numbered by element in the order of the structure's list, and are given only where an element's atoms differ by 0.05 e or more.", "A Bader charge is not an oxidation state: in a salt it's usually smaller, and in an alloy it also counts how the atoms share the space.", "Our own script averages the atoms' charges, and gives any maximum of the density on a bond between two like atoms of a non-metal or metalloid to those atoms.", "Electrons between the atoms, as in an electride, count as an atom's unless the density has a maximum there.", "The values leave out spin–orbit coupling."], "caution": "The crystal's structure or ground state is in some doubt; see the notes after the results.", "values": {"mean_charges_e": {"Ag": 0.34, "Te": 0.59, "Se": -0.31}, "charges_of_unlike_sites_e": {"Se1": -0.39, "Se2": -0.23, "Se3": -0.3}, "mean_basin_volumes_Å3": {"Ag": 21.7, "Te": 32.2, "Se": 29.1}}, "structure": {"cell": {"a": 19.036, "b": 4.69, "c": 6.425, "beta": 82.03}, "sites": [["Ag", "4i", 0.0381, 0, 0.2796], ["Te", "4i", 0.3448, 0, 0.2134], ["Se", "4i", 0.0897, 0, 0.8553], ["Se", "4i", 0.3029, 0, 0.8383], ["Se", "4i", 0.4127, 0, 0.6183]], "relaxed_in": "r²SCAN+rVV10", "starting_structure": "a calculated one from the Alexandria database"}, "ground_state": {"method": "r²SCAN+rVV10", "program": "our DFT code", "energy_above_hull_meV_per_atom": 93, "magnetic_order": "none"}, "notes_on_the_results": {"notes": ["The remaining notes are on the crystal's structure and ground state.", "The crystal's relaxation moved far from the starting structure."]}, "run_times": {"this_property": ["Our DFT code, r²SCAN+rVV10 single point with Bader charges (10 atoms, 360 k-points): 27 s on 16 vCPUs (Intel Xeon)."]}}